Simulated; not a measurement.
{"formula": "Y2CoPt3Al4", "space_group": "P-4m2", "property": "plasma frequency and Fermi velocity", "method": {"name": "r²SCAN", "program": "The DFT code and BoltzTraP2 26.3.1", "known_error": "In our tests on 28 metals, its plasma frequencies missed the measured ones by 13% in the median and were mostly too high, most of all in the magnets Fe and FeSn, at 1.7 and 2.6 times the measured."}, "notes": ["BoltzTraP2 interpolated the bands from 387 irreducible k-points. The sums over the Fermi surface are at 300 K, without spin–orbit coupling. The plasma frequency is Drude's, unscreened. All electrons are taken to have one mean free path λ, which isn't calculated. Correlations that make electrons heavier are left out.", "These are the figures of the magnetic order that is given, and can change much with that order.", "The remaining notes are on the crystal's structure and ground state.", "r²SCAN puts the magnetic metals Cr, Fe and Co too low in energy beside many of their compounds, so one that has been made can seem unstable, most of all where that element is among its competing phases."], "caution": "The crystal's structure or ground state is in some doubt; see the notes after the results.", "structure": {"cell": {"a": 4.22, "c": 10.061}, "sites": [["Y", "2g", 0, 0.5, 0.2371], ["Co", "1a", 0, 0, 0], ["Pt", "1b", 0.5, 0.5, 0], ["Pt", "2g", 0, 0.5, 0.6358], ["Al", "1c", 0.5, 0.5, 0.5], ["Al", "1d", 0, 0, 0.5], ["Al", "2g", 0, 0.5, 0.8794]], "relaxed_in": "r²SCAN", "starting_structure": "a calculated one from the Alexandria database"}, "values": {"plasma_frequency_eV": 3.31, "rms_fermi_velocity_1e5_m_per_s": 3.52, "resistivity_times_mean_free_path_1e-16_ohm_m2": 17.4, "lowest_plasma_frequency_eV": 2.59, "highest_plasma_frequency_eV": 3.61, "resistivity_times_mean_free_path_along_best_axis_1e-16_ohm_m2": 14.3, "resistivity_times_mean_free_path_along_worst_axis_1e-16_ohm_m2": 30.8}, "ground_state": {"method": "r²SCAN", "program": "dft", "energy_above_hull_meV_per_atom": 67, "magnetic_order": "antiferromagnetic"}, "notes_on_the_results": {"notes": ["The plasma frequency is 3.61 eV in the ab plane and 2.59 along c, with a root mean square of 3.31. On their own k-mesh, these sums have 0.61 states per eV and atom at the Fermi level.", "The resistivity times λ is 14.3 × 10⁻¹⁶ Ω m² in the ab plane and 30.8 along c, with a harmonic mean of 17.4.", "The remaining notes are on the crystal's structure and ground state.", "Only some starts reach its moments, and DFT often gives such a metal moments that the real one lacks, so this one's may not be real."]}, "run_times": {"this_property": ["r²SCAN single point with band energies, 7 runs (20 atoms, 243 k-points, spin-polarised): from 44 s (bands at 30 k-points) to 3.3 min (bands at 320 k-points) on 16 vCPUs (AMD EPYC), summing to 15 min.", "BoltzTraP2, band interpolation and Boltzmann transport, 4 runs (20 atoms): from 4 s (18 bands, 30 irreducible k-points) to 5 s (20 bands, 387 irreducible k-points) on 4 vCPUs (AMD EPYC), summing to 18 s.", "Together these used 3.9 vCPU-hours."]}}